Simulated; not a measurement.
{"material": "amorphous Ge₃₀P₁₀S₄₀Se₂₀", "nominal_atomic_percent": {"Ge": 30.0, "P": 10.0, "S": 40.0, "Se": 20.0}, "how_its_cells_were_made": "A learned potential (a NEP) cooled 6 melts of about 100 atoms (starting temperature 1200 K) at 0.7 K/ps, under 0.3 GPa, and another, PET-MAD, annealed them. VASP, in r²SCAN+rVV10 without spin, then relaxed each glass's atoms and volume at 0 K. The melts were cooled under a load, which was chosen to bring six trial glasses near their measured densities. So fast a quench leaves more disorder than a real glass has, and the composition may really crystallise or unmix.", "cell": "Number 1 of 6. One cell's values scatter about the glass's.", "atoms_in_the_cell": {"Ge": 30, "P": 10, "S": 40, "Se": 20}, "structure": {"method": "A learned potential's quench, last relaxed in r²SCAN+rVV10 by our DFT code.", "cubic_cell_side_angstrom": 13.806, "positions_angstrom": {"Ge": [[9.13, 2.12, 2.43], [5.26, 4.21, 13.08], [1.45, 11.39, 12.66], [6.72, 7.25, 8.26], [7.98, 9.16, 1.99], [13.2, 3.16, 12.22], [6.51, 10.21, 9.49], [1.8, 3.89, 9.45], [13.63, 1.61, 3.55], [9.36, 8.08, 5.05], [2.55, 8.46, 6.81], [7.58, 4.26, 8.92], [7.36, 4.3, 1.93], [11.65, 7.57, 6.88], [2.64, 6.92, 4.04], [4.62, 3.78, 10.74], [5.1, 6.9, 1.52], [10.26, 9.89, 10.35], [13.74, 7.78, 9.82], [0.57, 4.7, 1.86], [5.75, 12.66, 5.11], [13.66, 12.03, 2.35], [2.34, 13.28, 4.54], [13.73, 6.25, 6.13], [4.86, 11.76, 11.83], [0.81, 1.23, 7.01], [12.64, 6.82, 13.29], [8.94, 0.95, 5.64], [5.05, 2.74, 7.34], [11.02, 10.27, 0.63]], "P": [[8.25, 0.36, 13.5], [5.95, 0.97, 12.88], [13.16, 10.47, 12.05], [10.58, 1.84, 9.06], [13.34, 11.25, 10.01], [6.54, 9.94, 3.68], [8.64, 0.72, 8.59], [6.07, 12.26, 8.45], [1.09, 12.94, 9.72], [8.71, 1.13, 11.44]], "S": [[1.31, 13.46, 11.79], [10.94, 9.46, 5.88], [4.99, 8.63, 9.15], [8.9, 10.89, 0.9], [9.88, 6.29, 6.28], [1.15, 6.76, 8.17], [13.67, 0.71, 9.04], [11.59, 11.5, 9.05], [7.52, 11.77, 4.06], [12.74, 3.58, 3.02], [12.88, 1.07, 5.61], [10.91, 8.31, 13.31], [6.74, 10.58, 11.67], [2.21, 4.83, 3.45], [12.84, 0.25, 1.91], [6.18, 2.56, 9.56], [6.91, 2.18, 2.48], [9.7, 1.79, 0.29], [7.4, 4.63, 13.51], [8.41, 13.2, 10.25], [3.9, 5.81, 13.8], [0.78, 9.81, 9.19], [3.24, 10.21, 12.05], [4.18, 12.53, 3.54], [12.19, 10.32, 2.52], [0.66, 11.82, 4.42], [3.54, 5.35, 9.59], [9.46, 4.32, 2.71], [7.03, 5.98, 10.2], [2.5, 13.56, 6.75], [5.1, 13.0, 13.69], [6.03, 5.64, 3.09], [10.83, 1.23, 11.13], [9.63, 2.76, 6.44], [4.7, 2.24, 0.23], [0.6, 7.42, 11.92], [13.63, 4.45, 10.2], [3.83, 6.74, 5.89], [3.57, 8.22, 2.49], [0.9, 8.12, 4.89]], "Se": [[1.66, 3.44, 7.08], [9.37, 12.96, 7.1], [7.06, 8.54, 5.37], [8.55, 9.46, 8.55], [11.83, 12.03, 13.0], [6.4, 1.07, 5.64], [9.69, 7.7, 2.74], [2.83, 2.21, 10.76], [11.4, 7.63, 9.41], [4.88, 11.24, 6.79], [1.8, 11.42, 1.16], [6.58, 8.27, 0.3], [9.81, 3.97, 9.56], [9.96, 0.31, 3.62], [6.62, 4.55, 6.77], [1.36, 3.59, 0.0], [11.47, 4.89, 12.84], [4.54, 13.11, 9.91], [2.16, 1.52, 3.41], [13.6, 6.94, 1.65]]}}, "density": {"method": "The volume that VASP's r²SCAN+rVV10 gave after the learned potential's quench.", "known_error": "It was about 4% under the measured density in 32 chalcogenide glasses and films.", "g_per_cm3": 3.38}, "thermal_conductivity": {"method": "Calculated by the harmonic theory of Allen and Feldman, in r²SCAN+rVV10 without spin, by our plane-wave PAW DFT code. That relaxed the cell's atoms again at its volume, to 0.003 eV/Å, and found its force constants by perturbation theory, at 300 eV and Γ. They were interpolated to 4×4×4 wavevectors, with the long-ranged forces of the Born charges. A mode's diffusivity sums its couplings to the others by the heat flux, and we gave that sum's delta function a Gaussian's standard deviation of 0.56 meV, which is four spacings of the lower half of the modes. The modes have Bose–Einstein statistics, and the structure is frozen at every temperature. Anharmonicity, the long free paths of sound waves, any electrons' heat and a film's interfaces are left out.", "known_error": "It usually reads low, and it failed its check on changes. For about 35 chalcogenide glasses and films at room temperature, it gave a median of about 0.75 of the measured value, and 0.6 to 1.15 for eight in ten. Most bulk selenides read about 0.7, as did Ge₂Sb₂Te₅, the best-measured film, while one laboratory's films and two Te-rich glasses mostly read high. It followed the changes among bulk Ge–Ga–Se glasses, but among like tellurides it did worse than assuming none. Other temperatures are unchecked, and many such glasses soften or crystallise below 600 K.", "at_300_k_w_per_m_k": 0.206, "along_x_y_and_z_at_300_k_w_per_m_k": [0.173, 0.193, 0.253], "by_temperature_w_per_m_k": {"100 K": 0.172, "150 K": 0.19, "200 K": 0.198, "250 K": 0.203, "300 K": 0.206, "400 K": 0.209, "500 K": 0.211, "600 K": 0.212}}, "dielectric_response": {"method": "Perturbation theory in r²SCAN+rVV10 by our DFT code, on one shifted k-point, with the ions' part from the harmonic modes at Γ. One soft mode can dominate that part in a cell.", "known_error": "These weren't checked against measurements, and defect levels in a quenched cell's gap can inflate them. In 99 chalcogenide cells the electronic constant was a median 6% above that of a method in VASP, and the static one 9%.", "electronic_dielectric_constant": 6.22, "static_dielectric_constant": 9.14, "mean_born_charges_e": {"Ge": 2.49, "P": 0.84, "S": -1.45, "Se": -1.25}}, "run_times": ["r²SCAN+rVV10 relaxation, perturbation theory with a field and Allen–Feldman sums in our DFT code (100 atoms): 670 s on 16 vCPUs (AMD EPYC)."]}